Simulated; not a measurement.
{"formula": "K14In4O13", "space_group": "P2_1/c", "property": "spin–orbit splittings at the band edges", "method": {"name": "r²SCAN with spin–orbit coupling", "program": "dft", "known_error": "In our tests on 11 semiconductors with no atom heavier than tellurium, r²SCAN's split-off energies were typically 5% under the measured ones (in Carrier and Wei, arXiv:cond-mat/0403409), while its gaps are usually too narrow, and its spin splittings have had only one test against measurement (Sakano et al., arXiv:1205.3005)."}, "notes": ["The bands, and so the gap, were made self-consistent with spin–orbit coupling, with no atom moved.", "The crystal has an inversion, which with time reversal keeps every level twofold, so no band's spins are split.", "Coordinates of k are in the reciprocal axes of the conventional cell.", "The remaining notes are on the crystal's structure and ground state.", "The gap of an oxide of Zn, Cd, In or tetravalent Sn in r²SCAN is often half the real one."], "structure": {"cell": {"a": 6.82, "b": 31.302, "c": 6.832, "beta": 119.04}, "sites": [["K", "4e", 0.2087, 0.2181, 0.4453], ["K", "4e", 0.215, 0.6129, 0.9593], ["K", "4e", 0.2248, 0.7256, 0.9405], ["K", "4e", 0.2292, 0.5009, 0.959], ["K", "4e", 0.2485, 0.111, 0.4581], ["K", "4e", 0.3429, 0.5527, 0.5015], ["K", "4e", 0.3641, 0.1574, 0.0041], ["In", "4e", 0.1592, 0.6659, 0.5014], ["In", "4e", 0.172, 0.0552, 0.9993], ["O", "2a", 0, 0, 0], ["O", "4e", 0.031, 0.6043, 0.4966], ["O", "4e", 0.0654, 0.2103, 0.0005], ["O", "4e", 0.1827, 0.6724, 0.214], ["O", "4e", 0.181, 0.057, 0.7064], ["O", "4e", 0.4584, 0.67, 0.7931], ["O", "4e", 0.4712, 0.0575, 0.2883]], "relaxed_in": "r²SCAN", "starting_structure": "a calculated one from the Materials Project"}, "values": {"r²SCAN_gap_without_the_coupling_eV": 2.39, "r²SCAN_gap_with_the_coupling_eV": 2.39, "valence_top_at": "near k = (0.17, 0, 0.12)", "conduction_bottom_at": "Γ", "valence_spin_splitting_meV": 0, "valence_spin_splitting_coefficient_α_eV_Å": 0, "conduction_spin_splitting_meV": 0, "conduction_spin_splitting_coefficient_α_eV_Å": 0}, "ground_state": {"method": "r²SCAN", "program": "dft", "energy_above_hull_meV_per_atom": 5, "magnetic_order": "none"}, "notes_on_the_results": {"notes": ["Without the coupling, neither edge is a threefold level that lies clear of the other bands, so no split-off energy is given."]}, "run_times": {"this_property": ["r²SCAN+SOC single point with band energies (62 atoms, 12 k-points, with a search for the band edges over many further k-points): 5.8 min on 16 vCPUs (Intel Xeon)."]}}